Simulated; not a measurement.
{"formula": "Sc3HfAs4", "space_group": "Cmmm", "property": "optical response and colour of a metal", "method": {"name": "r²SCAN", "program": "dft", "known_error": "In our tests on 21 metals, its reflectance near 633 nm missed the measured one by 4 percentage points in the median, but by 19 to 28 in copper, TiN and AuAl₂, and in an earlier test by 38 in VN."}, "notes": ["The spectrum is that of independent particles, without local fields or spin–orbit coupling. The free electrons' damping isn't calculated, but taken as 0.1 eV. The transitions between bands are smeared by 0.1 eV, and their lifetimes, which would smooth peaks and dips, are left out.", "A reflectance is a flat surface's at normal incidence, and the colour is that of its mirror reflection in daylight. They and ε are means over polarisations. The film is free-standing and has that mean ε, and the sunlight is AM1.5G. The sphere is far smaller than the wavelength, and a value for a range is a mean over photon energy.", "The lowest plasmon is taken as the first energy at which ε₁ rises through zero with an ε₂ under 2, or under 5 if that zero is sharp. The strongest peak of energy loss can lie far higher. Over 8 eV ε₁ often grazes zero, so the plasmon can be many eV wide, and another zero could have counted. Its energy hasn't been tested against measurement."], "values": {"unscreened_plasma_energy_of_free_electrons_eV": 4.1, "polarisation_of_plasmon_and_onset": "none, as they are those of the mean ε", "lowest_plasmon_eV": 17.88, "interband_onset_eV": null, "reflectance_percent": {"450 nm": 42, "550 nm": 40, "633 nm": 37, "650 nm": 37}, "permittivity_at_633_nm": {"ε1": 9.7, "ε2": 10}, "interband_ε2": {"0.5 eV": 5.0, "0.75 eV": 5.3, "1 eV": 7.7, "1.25 eV": 8.5, "1.5 eV": 8.7, "2 eV": 10, "3 eV": 12, "5 eV": 11}, "colour_CIELAB": {"L*": 69, "a*": -2, "b*": -2, "C*": 3}, "sunlight_absorbed_by_an_opaque_piece_percent": 58, "daylight_through_a_10_nm_film_percent": 34, "width_of_hyperbolic_range_eV": 0.0, "absorption_of_a_small_sphere_in_water_um2_per_um3": {"400 to 700 nm": 12, "700 to 1350 nm": 8.0}, "mean_interband_ε2_from_800_to_2500_nm": 7.1}, "structure": {"cell": {"a": 7.715, "b": 10.886, "c": 3.85}, "sites": [["Sc", "2a", 0, 0, 0], ["Sc", "4f", 0.25, 0.25, 0.5], ["Hf", "2b", 0.5, 0, 0], ["As", "4h", 0.2517, 0, 0.5], ["As", "4i", 0, 0.2511, 0]], "relaxed_in": "r²SCAN", "starting_structure": "a calculated one from the Alexandria database"}, "ground_state": {"method": "r²SCAN", "program": "dft", "energy_above_hull_meV_per_atom": 0, "magnetic_order": "none"}, "notes_on_the_results": {"notes": ["The mean ε₁ first rises through zero at 0.96 eV, but with an ε₂ of 9.1 that is too damped to count as a plasmon. The lowest zero that is sharp, or has little loss, is the plasmon at 17.88 eV.", "Up to 8 eV, the mean ε₂ of the transitions between bands has a local peak of 14 at 2.7 eV. It is already over 1 at 0.3 eV, the lowest energy that is looked at, so no onset is given. A clear window, in which it stays under 1 just above the plasmon, is looked for only where the plasmon lies under 5 eV.", "Between 0.5 and 5 eV, a small sphere of it in water absorbs with its most prominent peak at 0.88 eV, where its cross-section for each volume is 11 μm² per μm³ and ε is −3.3 + 8.6i for the polarisation that absorbs most. By 5 eV that cross-section has risen further, to 45. The sphere's plasmon needs ε₁ near −3.5 and a small ε₂.", "From 4.92 eV to 5.00 eV, ε₁ is negative for one polarisation and positive for another. But to count as hyperbolic it has to be larger in size than ε₂ in both, and no such range is 0.05 eV wide. Within that stretch it comes nearest at 4.96 eV, where ε is −0.24 + 11i along a, 0.29 + 11i along b and −0.04 + 11i along c."]}, "run_times": {"this_property": ["r²SCAN single point with independent-particle optics (8 atoms, 384 k-points, 192-point k-mesh for the optics, 128 bands, k·p interpolation between the k-points): 90 s on 4 vCPUs (AMD EPYC)."]}}